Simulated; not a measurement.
{"layers_of": "C2H5", "formula": "C2H5", "series": "Only the coverage changes.", "face": "Al₃Ta(110)", "about": "Part of a network of reactions for the thermal atomic layer deposition of Al3Ta on itself. The slab was cut from the crystal at rev-vdW-DF2's lattice (a = 3.846, c = 8.550 Å), and is 8.1 Å thick, with its lowest 57% of atoms held and Al outermost. In rev-vdW-DF2 it had the lowest surface energy of 23 endings of 9 low-index faces that aren't polar, each in its smallest cell, at chemical potentials midway between those of the film's equilibria with its two neighbouring solids. In rev-vdW-DF2's tests of this slab with Cl, CO and an adatom, a finer k-mesh than the energies' moved an energy of adsorption by up to 0.01 eV (0.7%), a wider cell (where the site was the same) by 0.01 eV (0.6%), and more held layers by 0.04 eV (2.3%), where the percentages are of those energies' mean size.", "method": "Plane-wave PAW DFT in our DFT code. rev-vdW-DF2 made the structures and vibrations, from starts that learned potentials proposed, and r²SCAN+rVV10, optB88-vdW and RPBE are single points on those structures. optB88-vdW is close kin to rev-vdW-DF2, so their agreement shows little. RPBE has no dispersion, so it binds large fragments too weakly, to the slab and to each other. A star marks what is adsorbed. Energies are electronic, with no zero-point energy unless they say so. PET-MAD ran with D3 dispersion. The slab is Al66Ta18, with its lowest 48 atoms held, in a cell of 1.40 nm² by 27.5 Å, with a dipole correction. Its k-mesh is 2×2 shifted for structures and 3×3 for energies, which are extrapolated from a Gaussian smearing of 0.2 eV. Each energy had a search for lower electronic states. rev-vdW-DF2's also tested for a magnet, and the other methods have spin only where it found one. Each layer is the lowest that was found with every copy whole and touching the slab, and with no atom of the slab over about 1.8 Å from its site. It has to repeat with the cell, so an order that doesn't fit is missed. Copies may not come within bonding distance, of about 1.25 single bonds, except by metal, Si or B atoms, or as bare P. Nothing here tests a layer against breaking up, or against a compound of the film.", "known_errors": ["Against 9 binding energies of H, O and small molecules on Ru, Rh and Ir, derived from measurements, the mean absolute error was 0.33 eV (29% of the mean size) in rev-vdW-DF2, 0.49 (43%) in r²SCAN+rVV10, 0.33 (29%) in optB88-vdW and 0.29 (25%) in RPBE. In rev-vdW-DF2, all of them were too strong. RPBE's error is mostly that of NH₃ and two alkanes, which it binds too weakly or not at all. In rev-vdW-DF2, 7 differences between them of over 0.2 eV (0.61 on average) were 25% off, and 100% had the right sign. So rev-vdW-DF2 missed our pass mark (0.2 eV and 25%, with differences under 50% off and 85% right in sign). Trends between faces are barely tested. No measured case had a halogen, a precursor or a large ligand, or was on Mo or a compound.", "Against the 7 densest layers seen in vacuum on Ru and Rh, the mean absolute error was 0.10 of a layer (17% of the mean size) in rev-vdW-DF2, 0.14 (23%) in r²SCAN+rVV10, 0.10 (17%) in optB88-vdW and 0.08 (14%) in RPBE. Ours end where one more molecule binds by under 30 kT, partly at assumed temperatures, and Cl's and Br's were 56% and 31% too dense in rev-vdW-DF2, though slow sticking may limit the measured ones. Against 2 measured falls of binding with coverage on Ru, the mean absolute error was 0.18 eV (41% of the mean size) in rev-vdW-DF2, 0.15 (34%) in r²SCAN+rVV10, 0.18 (40%) in optB88-vdW and 0.07 (16%) in RPBE. So rev-vdW-DF2 met our pass mark (20% in the layers, and 0.2 eV and 50% in the falls). No measured case was of a large ligand, or on Mo or a compound.", "For 42 random fragments and faces, a search twice as long from another seed differed by 0.010 eV a copy on average over 216 counts (4% of their mean change with coverage), and 0.24 at worst, where no atom of the slab had moved by over 0.8 Å. Where one had, it was 0.037 eV a copy on average over 69 counts (11% of their mean change with coverage), and 0.23 at worst.", "In 54 random cases with no spin in the narrower cells, VASP's r²SCAN+rVV10 gave the changes in a copy's mean energy with coverage within 0.011 eV of this program's on average (2.4% of their mean size), and 0.05 eV at worst."], "search": "At each count the learned potential PET-MAD began 80 to 112 relaxations, of ordered and random arrangements and of changes to the lowest. Another learned potential also ranked the lowest, with short anneals. DFT relaxed up to 5 of each count, and a lower one may exist.", "reaction": "2 CH4(g) → C2H5* + 1.5 H2(g)", "how_to_read": "A further copy's energy is the mean for those added since the row before. Structures have z from the clean slab's highest atom, and leave out H. Distances between copies leave out H.", "clean_face_in_rev-vdW-DF2": {"sides_Å": [[10.88, 0.0], [-2.72, 12.82]], "repeats_of_its_smallest_cell": 6, "work_function_eV": 4.01, "highest_atoms_Å": "Ta 2.72 0.00 -1.26; Ta 8.16 0.00 -1.26; Ta 5.44 4.28 -1.26; Ta 0.00 4.27 -1.26; Ta 2.72 8.55 -1.26; Ta 8.16 8.55 -1.26; Al 5.44 0.00 -1.05; Al 0.00 0.00 -1.05; Al 8.16 4.28 -1.05; Al 2.72 4.27 -1.05; Al 5.44 8.55 -1.05; Al 0.00 8.55 -1.05; Al 6.80 2.14 0.00; Al 1.36 2.14 0.00; Al -1.36 6.41 0.00; Al 4.08 6.41 0.00; Al 6.80 10.69 0.00; Al 1.36 10.69 0.00; Al 4.08 2.14 0.00; Al 9.52 2.14 0.00; Al 6.80 6.41 0.00; Al 1.36 6.41 0.00; Al 4.08 10.69 0.00; Al -1.36 10.69 0.00"}, "layers": [{"copies": 1, "per_nm²": 0.7, "each_further_copy_eV": {"rev-vdW-DF2": 1.0, "r²SCAN+rVV10": 1.18, "optB88-vdW": 0.93, "RPBE": 1.5, "range": "0.57 eV, 49% of their mean size (0.25 eV without RPBE)", "signs": "agree"}, "in_rev-vdW-DF2": {"copies_by_their_bonds": {"C to 1 Al": 1}, "bonds_to_the_slab_Å": {"C–Al": "2.02"}, "mean_bader_charge_e": -0.72, "work_function_eV": 4.16, "largest_move_of_a_slab_atom_Å": 0.31, "structure_Å": "C 1.34 10.69 2.33; C 2.61 10.17 3.02"}}, {"copies": 3, "per_nm²": 2.2, "each_further_copy_eV": {"rev-vdW-DF2": 1.05, "r²SCAN+rVV10": 1.23, "optB88-vdW": 0.96, "RPBE": 1.62, "range": "0.66 eV, 54% of their mean size (0.27 eV without RPBE)", "signs": "agree"}, "mean_of_all_copies_eV": {"rev-vdW-DF2": 1.03, "r²SCAN+rVV10": 1.21, "optB88-vdW": 0.95, "RPBE": 1.58}, "in_rev-vdW-DF2": {"copies_by_their_bonds": {"C to 1 Al": 3}, "bonds_to_the_slab_Å": {"C–Al": "2.02"}, "to_the_nearest_other_copy_Å": "4.15 to 4.16", "mean_bader_charge_e": -0.71, "work_function_eV": 4.38, "largest_move_of_a_slab_atom_Å": 0.32, "structure_Å": "C 6.77 10.69 2.32; C 5.45 11.11 2.97; C 1.35 10.72 2.33; C -0.02 10.92 2.99; C 4.12 2.06 2.34; C 5.50 2.08 3.00"}}, {"copies": 4, "per_nm²": 2.9, "each_further_copy_eV": {"rev-vdW-DF2": 1.05, "r²SCAN+rVV10": 1.25, "optB88-vdW": 0.95, "RPBE": 1.7, "range": "0.75 eV, 61% of their mean size (0.30 eV without RPBE)", "signs": "agree"}, "mean_of_all_copies_eV": {"rev-vdW-DF2": 1.04, "r²SCAN+rVV10": 1.22, "optB88-vdW": 0.95, "RPBE": 1.61}, "in_rev-vdW-DF2": {"copies_by_their_bonds": {"C to 1 Al": 4}, "bonds_to_the_slab_Å": {"C–Al": "2.02"}, "to_the_nearest_other_copy_Å": "4.09 to 4.13", "mean_bader_charge_e": -0.7, "work_function_eV": 4.45, "largest_move_of_a_slab_atom_Å": 0.32, "structure_Å": "C 6.79 10.74 2.33; C 5.43 10.96 2.99; C 1.35 10.74 2.33; C -0.02 10.96 2.99; C 4.15 2.06 2.33; C 5.55 2.03 2.95; C 9.59 2.06 2.33; C 10.99 2.06 2.95"}}, {"copies": 6, "per_nm²": 4.3, "each_further_copy_eV": {"rev-vdW-DF2": 1.12, "r²SCAN+rVV10": 1.32, "optB88-vdW": 1.02, "RPBE": 1.75, "range": "0.73 eV, 56% of their mean size (0.30 eV without RPBE)", "signs": "agree"}, "mean_of_all_copies_eV": {"rev-vdW-DF2": 1.06, "r²SCAN+rVV10": 1.26, "optB88-vdW": 0.97, "RPBE": 1.66}, "in_rev-vdW-DF2": {"copies_by_their_bonds": {"C to 1 Al": 6}, "bonds_to_the_slab_Å": {"C–Al": "2.02"}, "to_the_nearest_other_copy_Å": "4.10 to 4.12", "mean_bader_charge_e": -0.69, "work_function_eV": 4.51, "largest_move_of_a_slab_atom_Å": 0.32, "structure_Å": "C 6.76 10.69 2.33; C 5.39 10.90 2.98; C 1.32 10.69 2.33; C -0.05 10.91 2.98; C 4.07 2.17 2.31; C 5.45 2.21 2.97; C 9.50 2.17 2.31; C 10.89 2.24 2.97; C 6.83 6.35 2.31; C 5.44 6.39 2.97; C 1.39 6.36 2.31; C 0.00 6.43 2.97"}}, {"copies": 7, "per_nm²": 5.0, "each_further_copy_eV": {"rev-vdW-DF2": 1.41, "r²SCAN+rVV10": 1.55, "optB88-vdW": 1.34, "RPBE": 2.54, "range": "1.20 eV, 70% of their mean size (0.21 eV without RPBE)", "signs": "agree"}, "mean_of_all_copies_eV": {"rev-vdW-DF2": 1.11, "r²SCAN+rVV10": 1.3, "optB88-vdW": 1.02, "RPBE": 1.78}, "in_rev-vdW-DF2": {"copies_by_their_bonds": {"C to 1 Al": 7}, "bonds_to_the_slab_Å": {"C–Al": "2.02 to 2.05"}, "to_the_nearest_other_copy_Å": "3.40 to 3.98", "mean_bader_charge_e": -0.68, "work_function_eV": 4.51, "largest_move_of_a_slab_atom_Å": 0.31, "structure_Å": "C 7.37 2.40 2.20; C 7.58 1.06 2.91; C 3.98 2.22 2.27; C 3.91 3.65 2.80; C 6.95 6.39 2.32; C 8.33 6.69 2.92; C 1.37 6.59 2.32; C 2.63 7.17 2.96; C 6.83 10.58 2.31; C 5.48 10.19 2.93; C 1.37 10.88 2.31; C 0.03 10.56 2.97; C 0.56 1.58 2.09; C 0.30 2.72 3.08"}}, {"copies": 8, "per_nm²": 5.7, "each_further_copy_eV": {"rev-vdW-DF2": 1.72, "r²SCAN+rVV10": 1.84, "optB88-vdW": 1.64, "RPBE": 2.78, "range": "1.14 eV, 57% of their mean size (0.20 eV without RPBE)", "signs": "agree"}, "mean_of_all_copies_eV": {"rev-vdW-DF2": 1.19, "r²SCAN+rVV10": 1.36, "optB88-vdW": 1.1, "RPBE": 1.91}, "in_rev-vdW-DF2": {"copies_by_their_bonds": {"C to 1 Al": 8}, "bonds_to_the_slab_Å": {"C–Al": "2.02 to 2.04"}, "to_the_nearest_other_copy_Å": "3.31 to 3.70", "mean_bader_charge_e": -0.67, "work_function_eV": 4.52, "largest_move_of_a_slab_atom_Å": 0.31, "structure_Å": "C 1.53 11.16 2.16; C 1.24 10.04 3.16; C 4.06 6.38 2.33; C 2.68 6.34 2.99; C 4.68 10.09 2.14; C 5.10 11.15 3.15; C 3.39 2.75 2.10; C 2.95 1.72 3.13; C 6.53 1.71 2.17; C 6.69 2.88 3.13; C 9.60 6.63 2.28; C 8.27 6.47 3.01; C 8.92 11.14 2.17; C 8.38 10.03 3.07; C -0.82 1.87 2.21; C -0.39 3.14 2.95"}}, {"copies": 9, "per_nm²": 6.5, "each_further_copy_eV": {"rev-vdW-DF2": 1.88, "r²SCAN+rVV10": 1.93, "optB88-vdW": 1.84, "RPBE": 2.91, "range": "1.07 eV, 50% of their mean size (0.09 eV without RPBE)", "signs": "agree"}, "mean_of_all_copies_eV": {"rev-vdW-DF2": 1.27, "r²SCAN+rVV10": 1.43, "optB88-vdW": 1.18, "RPBE": 2.02}, "in_rev-vdW-DF2": {"copies_by_their_bonds": {"C to 1 Al": 8, "C to 2 Al": 1}, "bonds_to_the_slab_Å": {"C–Al": "2.03 to 2.35"}, "to_the_nearest_other_copy_Å": "3.25 to 3.57", "work_function_eV": 4.34, "largest_move_of_a_slab_atom_Å": 0.28, "structure_Å": "C 6.26 10.11 2.13; C 5.63 11.13 3.08; C 2.86 2.19 1.80; C 3.06 3.43 2.65; C 1.13 7.10 2.21; C 1.03 6.26 3.47; C 8.78 5.82 2.07; C 8.52 6.85 3.17; C 1.87 11.45 2.08; C 2.25 10.52 3.22; C -1.17 10.29 2.16; C -1.47 11.39 3.17; C 5.02 6.51 2.09; C 4.48 7.15 3.37; C 6.77 2.63 2.23; C 6.36 1.66 3.33; C 9.95 1.56 2.17; C 10.42 2.58 3.20"}}, {"copies": 10, "per_nm²": 7.2, "each_further_copy_eV": {"rev-vdW-DF2": 3.03, "r²SCAN+rVV10": 3.25, "optB88-vdW": 2.97, "RPBE": 4.4, "range": "1.43 eV, 42% of their mean size (0.28 eV without RPBE)", "signs": "agree"}, "mean_of_all_copies_eV": {"rev-vdW-DF2": 1.44, "r²SCAN+rVV10": 1.61, "optB88-vdW": 1.36, "RPBE": 2.26}, "in_rev-vdW-DF2": {"copies_by_their_bonds": {"C to 1 Al": 10}, "bonds_to_the_slab_Å": {"C–Al": "2.02 to 2.11"}, "to_the_nearest_other_copy_Å": "3.08 to 3.40", "work_function_eV": 4.33, "largest_move_of_a_slab_atom_Å": 0.57, "structure_Å": "C 8.82 2.60 2.11; C 8.40 1.53 3.11; C -0.84 6.89 2.25; C -1.17 6.12 3.54; C 5.22 1.85 1.97; C 4.69 1.33 3.32; C 3.75 11.10 2.16; C 3.82 10.04 3.27; C 6.60 6.74 2.18; C 6.44 5.45 2.97; C 3.17 6.76 2.02; C 3.51 6.45 3.48; C 0.71 9.96 2.07; C 0.56 10.81 3.33; C 6.89 10.69 2.24; C 8.16 10.28 2.95; C 2.40 3.36 1.93; C 1.24 4.08 2.62; C 0.80 0.72 2.04; C 0.89 0.97 3.54"}}, {"copies": 12, "per_nm²": 8.6, "each_further_copy_eV": {"rev-vdW-DF2": 2.79, "r²SCAN+rVV10": 2.86, "optB88-vdW": 2.83, "RPBE": 4.33, "range": "1.54 eV, 48% of their mean size (0.07 eV without RPBE)", "signs": "agree"}, "mean_of_all_copies_eV": {"rev-vdW-DF2": 1.67, "r²SCAN+rVV10": 1.82, "optB88-vdW": 1.61, "RPBE": 2.6}, "in_rev-vdW-DF2": {"copies_by_their_bonds": {"C to 1 Al": 9, "C to 1 Al and 1 Ta; H to 1 Al": 3}, "bonds_to_the_slab_Å": {"C–Al": "2.02 to 2.27", "C–Ta": "2.51 to 2.58", "H–Al": "1.94 to 1.97"}, "to_the_nearest_other_copy_Å": "2.96 to 3.11", "mean_bader_charge_e": -0.66, "work_function_eV": 4.2, "largest_move_of_a_slab_atom_Å": 0.42, "structure_Å": "C 3.35 0.49 1.22; C 2.27 0.07 2.21; C 1.25 10.25 2.33; C 0.27 9.92 3.46; C 1.70 3.22 2.13; C 2.20 2.74 3.48; C 4.80 7.46 1.77; C 4.95 7.18 3.26; C 6.51 1.25 2.07; C 6.22 1.88 3.43; C 9.45 6.03 2.35; C 8.48 5.59 3.44; C 1.54 6.92 2.22; C 1.61 6.16 3.55; C 6.03 4.68 1.22; C 4.89 4.38 2.17; C 7.19 11.84 2.02; C 7.54 11.38 3.44; C 8.91 9.09 1.23; C 7.89 8.64 2.25; C 9.24 2.70 2.10; C 9.62 1.98 3.38; C 4.35 10.49 2.41; C 4.20 11.40 3.62"}}, {"copies": 13, "per_nm²": 9.3, "mean_of_all_copies_eV": {"rev-vdW-DF2": 1.86, "r²SCAN+rVV10": 2.01, "optB88-vdW": 1.81, "RPBE": 2.84}, "in_rev-vdW-DF2": {"copies_by_their_bonds": {"C to 1 Al": 9, "C to 1 Al; C to 1 Al and 1 Ta; H to 1 Al": 1, "C to 2 Al": 1, "C to 1 Al and 1 Ta; H to 1 Al": 1, "C to 1 Al and 1 Ta; H to 1 Al; H to 1 Ta": 1}, "bonds_to_the_slab_Å": {"C–Al": "2.00 to 2.43", "C–Ta": "2.47 to 2.62", "H–Al": "1.95 to 2.01", "H–Ta": "1.98"}, "to_the_nearest_other_copy_Å": "2.90 to 3.14", "work_function_eV": 3.99, "largest_move_of_a_slab_atom_Å": 1.59, "structure_Å": "C 2.33 9.01 1.38; C 1.16 9.77 1.94; C 4.49 1.55 2.16; C 3.70 0.74 3.18; C 6.67 10.80 2.37; C 6.64 11.84 3.50; C 7.59 2.03 2.22; C 7.04 1.98 3.66; C 4.58 7.69 2.97; C 3.81 7.24 4.22; C -1.27 11.34 2.14; C -1.16 10.62 3.50; C -0.14 1.47 1.79; C -0.32 2.12 3.17; C 1.14 6.29 2.28; C 0.60 7.14 3.43; C 8.74 8.22 1.25; C 7.58 7.85 2.15; C 5.23 5.28 1.04; C 5.75 4.84 2.42; C 2.17 3.43 1.85; C 2.39 3.42 3.37; C 9.03 5.09 1.83; C 8.98 5.24 3.36; C 3.63 11.61 2.15; C 3.58 11.05 3.58"}}], "denser_layers": "With 14 copies PET-MAD's relaxations left no such layer: one of the slab's atoms left its site (33 starts); two copies came within bonding distance (31 starts). DFT didn't try that count. So the last row is where the search ended, and a real layer may saturate before or after it.", "lower_structures": ["In rev-vdW-DF2, with 13 in the cell, a start in which one of the slab's atoms left its site ended 0.92 eV a cell lower, so that layer is at best metastable."], "whether_the_methods_agree_on_further_copies": {"margin_eV": 0.05, "on_each_member's_sign": {"agree": 9, "disagree": 0}, "on_each_pair's_order": {"agree": 32, "disagree": 0, "too_close_to_tell": 4}}, "doubts": ["Some of these results are doubtful; see the notes after them."], "notes_on_the_results": {"doubts": ["With 13 in the cell, atoms of the slab move by up to 1.6 Å, which the listed structures don't show. So those energies include a lifting of atoms or a rebuilding of the face, which wasn't searched for itself. They can lie several eV a cell above the lowest, so no further copy's energy is listed between such a row and the next."]}, "run_times": ["a search for a fragment's layers with the learned potential PET-MAD (210 atoms): 9,324 s on 16 vCPUs (AMD EPYC).", "anneals by molecular dynamics, and relaxations with a learned potential, and not DFT, 10 runs (91 to 175 atoms): 101 to 141 s each on one shared H100.", "relaxations with a learned potential, and not DFT, 10 runs (91 to 175 atoms): 2 to 7 s each on one shared H100.", "rev-vdW-DF2 relaxation of a slab in our DFT code, 43 runs (84 to 175 atoms): 35 to 831 s each on 16 vCPUs (AMD EPYC, Intel Xeon).", "rev-vdW-DF2 single point on a slab in our DFT code, with a search for lower electronic states, 12 runs (84 to 175 atoms): 17 to 691 s each on 16 vCPUs (AMD EPYC).", "r²SCAN+rVV10 single point on a slab in our DFT code, with a search for lower electronic states, 11 runs (84 to 175 atoms): 101 to 719 s each on 16 vCPUs (AMD EPYC, Intel Xeon).", "optB88-vdW single point on a slab in our DFT code, with a search for lower electronic states, 11 runs (84 to 175 atoms): 38 to 216 s each on 16 vCPUs (AMD EPYC, Intel Xeon).", "RPBE single point on a slab in our DFT code, with a search for lower electronic states, 11 runs (84 to 175 atoms): 43 to 107 s each on 16 vCPUs (AMD EPYC)."]}